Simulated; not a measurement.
{"formula": "Rb3U2O7", "space_group": "Cmcm", "property": "relaxed structure and formation energy", "method": {"name": "r²SCAN+U (U = 1 eV on uranium)", "program": "dft", "known_error": "On oxides and halides of Ce and uranium in our tests, it missed measured formation enthalpies by 0.04 eV per atom on average."}, "notes": ["A learned potential took the relaxation's first steps, and DFT finished it. No distortion of lower symmetry was looked for, except any that an order of spins or orbitals brings, so the crystal may be unstable against one.", "The values with spin–orbit coupling rest on a further run, with no atom moved and the spins started along c. All the others leave it out.", "The hull is built from a list of measured and predicted phases of these elements, in the same method. Most of those were relaxed by a learned potential and then loosely by DFT, which in a few left the potential's cell as it was.", "The energies of the metals with a U, and of O₂, F₂ and Cl₂, each have a shift that is fitted to measured formation enthalpies.", "A label such as Rb1 counts that element's sites, in the structure's order.", "The formation energy is relative to bcc Rb, uranium's fitted energy and O₂'s fitted energy.", "The moments on uranium are the spins alone, without the orbital moment, which opposes the spin and is usually as large or larger. The real moments on uranium, and their order, may be quite different, or they may vanish.", "Uranium has no stable isotope, so this crystal is radioactive.", "The formation energy isn't corrected for spin–orbit coupling.", "In our tests on UO₂, CeO₂ and CeF₃, the gap in r²SCAN+U was about 1 to 3 eV too narrow (against the measured gaps in Chen and Kaltsoyannis, J. Phys. Chem. C 126, 11426, 2022; Lukens et al., Chemical Science, 2023; and Itoh et al., Journal of Luminescence, 2009).", "With spin–orbit coupling a gap in r²SCAN+U is usually too narrow, so it needn't be nearer the real one than the gap without.", "r²SCAN+U can choose the wrong magnetic order, or give one to a crystal that really has none.", "With a U, an order of the f orbitals can distort a crystal far more than it really does."], "caution": "Some of these results are doubtful; see the notes after them.", "structure": {"cell": {"a": 6.144, "b": 22.724, "c": 6.144}, "sites": [["Rb", "4c", 0, 0.0583, 0.25], ["Rb", "4c", 0, 0.25, 0.25], ["Rb", "4c", 0, 0.4414, 0.25], ["U", "4c", 0, 0.6554, 0.25], ["U", "4c", 0, 0.8458, 0.25], ["O", "4c", 0, 0.5698, 0.25], ["O", "4c", 0, 0.7472, 0.25], ["O", "4c", 0, 0.9323, 0.25], ["O", "16h", 0.2458, 0.344, 0.5039]], "relaxed_in": "r²SCAN+U (U = 1 eV on uranium)", "before_relaxation": {"source": "a calculated one from the Alexandria database", "space_group": "I4/mmm", "cell": {"a": 4.365, "c": 22.984}, "sites": [["Rb", "2a", 0, 0, 0], ["Rb", "4e", 0, 0, 0.1914], ["U", "4e", 0, 0, 0.4055], ["O", "2b", 0, 0, 0.5], ["O", "4e", 0, 0, 0.3197], ["O", "8g", 0, 0.5, 0.0938]]}}, "values": {"formation_energy_eV_per_atom": -2.928, "energy_above_hull_meV_per_atom": 27, "band_gap_eV": 1.42, "gap_is_direct": false, "least_direct_gap_eV": 1.46, "density_g_per_cm3": 6.54, "volume_Å3_per_atom": 17.87, "magnetic_order": "ferromagnetic", "kind_of_order_is_decided_in_this_method": true, "net_moment_μB_per_formula_unit": 1.0, "band_gap_with_spin_orbit_eV": 1.16, "dimensions_of_bonding": 3, "is_polar": false, "nearest_neighbours_Å": {"U–O": 1.94, "Rb–O": 2.86}, "neighbours": {"Rb1 and Rb3": "9 O at 2.86 to 3.11 Å", "Rb2": "12 O (8 at 3.05 and 4 at 3.07 Å) [RbO₁₂ cuboctahedron]", "U1": "6 O (1 at 1.94, 1 at 2.09 and 4 at 2.14 Å) [UO₆ octahedron]", "U2": "6 O (1 at 1.97, 4 at 2.21 and 1 at 2.24 Å) [UO₆ octahedron, uneven bonds]", "O1 and O3": "1 U at 1.94 to 1.97 Å and 5 Rb at 2.86 to 3.08 Å", "O2 and O4": "2 U at 2.09 to 2.24 Å (179 to 180° apart) and 4 Rb at 3.05 to 3.11 Å"}, "shortest_distances_of_other_pairs_Å": {"Rb–U": 3.75}, "lowest_mixture_of_other_formulas": [{"formula": "Rb2UO4", "space_group": "I4/mmm", "share_of_atoms": 0.583, "formation_energy_eV_per_atom": -2.81, "structure_is_from": "the Materials Project"}, {"formula": "RbUO3", "space_group": "Pm-3m", "share_of_atoms": 0.417, "formation_energy_eV_per_atom": -3.158, "structure_is_from": "the Materials Project"}], "energy_above_that_mixture_meV_per_atom": 27}, "notes_on_the_results": {"notes": ["The crystal's relaxation began in space group I4/mmm with 12 atoms in the primitive cell, and didn't keep that symmetry.", "Through its 6 O, each U shares corners with 5 U (U–O–U 179 to 180°). That count leaves out Rb.", "No other structure of this formula was found to lie lower.", "Occupations of the f shells' natural orbitals, out of 1 for each spin, with U = 1 eV on uranium: U2, majority 1.00, 0.28, 0.19 × 2, 0.09 × 2, 0.07 and minority 0.21, 0.15 × 2, 0.09 × 2, 0.07, 0.00; U1, majority 0.36, 0.26 × 2, 0.15, 0.14, 0.12, 0.00 and minority 0.35, 0.25 × 2, 0.14 × 2, 0.12, 0.00. These 5f orbitals are found without spin–orbit coupling, which would mix them, so the real states are combinations of them.", "The electrons with a U may settle in several states, and this is the lowest that a search found in this cell. The orbitals with a U have less symmetry than the starting structure, and the atoms were free to follow.", "The band gap runs from the top of the valence bands at the zone-boundary point k = (0.5, 0.5, 0.5) in the majority spin to the bottom of the conduction bands at the zone-boundary point k = (0, 1, 0) in the other. The least direct gap within one spin lies at the zone-boundary point k = (0, 1, 0). Here k is in the reciprocal axes of the conventional cell."]}, "run_times": {"relaxation_and_ground_state": ["The learned potential PET-OMat, first guess at the structure, which DFT may not use (12 atoms): 9 s on 4 vCPUs (AMD EPYC).", "r²SCAN+U single point, 16 runs: from 15 s (12 atoms, 100 k-points, light settings) to 1.9 min (12 atoms, 64 k-points, spin-polarised, light settings) on 4 vCPUs (Intel Xeon), summing to 16 min.", "r²SCAN+U single point, 8 runs (spin-polarised): from 26 s (24 atoms, 100 k-points, light settings) to 2.2 min (24 atoms, 225 k-points) on 16 vCPUs, summing to 7.7 min.", "r²SCAN+U search for the lowest filling of the orbitals, 2 runs (spin-polarised, light settings): 48 s (24 atoms, 9 k-points) and 2.4 min (12 atoms, 25 k-points) on 4 vCPUs (Intel Xeon).", "r²SCAN+U relaxation, 3 runs (spin-polarised): from 2.4 min (24 atoms, 48 k-points, 7 steps) to 3.0 min (12 atoms, 243 k-points, 7 steps) on 16 vCPUs, summing to 8.1 min.", "r²SCAN+U single point with band energies, 3 runs (24 atoms, spin-polarised): from 33 s (24 k-points, bands at 13 k-points) to 61 s (100 k-points, bands at 48 k-points) on 16 vCPUs, summing to 2.3 min.", "r²SCAN+U+SOC single point with band energies, 2 runs (24 atoms, 24 k-points): 3.4 min (bands at 13 k-points) and 9.7 min (with a search for the band edges over many further k-points) on 16 vCPUs (AMD EPYC).", "Together these used 9.6 vCPU-hours."]}}